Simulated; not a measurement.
{"formula": "ZnC2S2O6F6", "space_group": "R-3", "property": "effective masses", "method": {"name": "r²SCAN+rVV10 without spin–orbit coupling or phonons, as the bare bands' conductivity masses, averaged over each edge's carriers at 300 K", "program": "The DFT code and BoltzTraP2 26.3.1", "known_error": "We have no test on bands as narrow as its holes', whose masses depend strongly on the functional, and whose real carriers often hop as small polarons, while in our tests the electrons' masses of 12 semiconductors were 8% off HSE06's."}, "notes": ["A carrier's mass is the harmonic mean over directions.", "The distance to the next band is the least at one k-point, among the states within 0.1 eV of the edge.", "Values are capped at 50 mₑ. A heavier mass is only rough, and the interpolation's noise can make it far too light.", "Coordinates of k are in the reciprocal axes of the conventional cell.", "The remaining notes are on the crystal's structure and ground state.", "The gap in r²SCAN+rVV10 is typically 20 to 30% too narrow, by our tests."], "structure": {"cell": {"a": 4.868, "c": 30.664}, "sites": [["Zn", "3a", 0, 0, 0], ["C", "6c", 0, 0, 0.2212], ["S", "6c", 0, 0, 0.2814], ["O", "18f", 0.0311, 0.39, 0.3738], ["F", "18f", 0.0212, 0.2675, 0.2068]], "relaxed_in": "r²SCAN+rVV10", "starting_structure": "a calculated one from the Materials Cloud three-dimensional crystals database, as copied in the data set Massive Atomic Diversity"}, "values": {"electron_mass_mₑ": 1.6, "electron_masses_by_direction_mₑ": {"in the ab plane": 1.1, "along c": "over 50"}, "electron_density_of_states_mass_mₑ": 2.4, "effective_density_of_conduction_states_at_300_K_per_cm3": 9.4e+19, "conduction_bottom_at": "Γ", "distance_to_the_next_conduction_band_eV": 0.87, "hole_mass_mₑ": 3.0, "hole_masses_by_direction_mₑ": {"in the ab plane": 2.0, "along c": "over 50"}, "hole_density_of_states_mass_mₑ": 10, "effective_density_of_valence_states_at_300_K_per_cm3": 8.4e+20, "valence_top_at": "zone-boundary point k = (0, 0.5, 1)", "distance_to_the_next_valence_band_eV": 0.08}, "ground_state": {"method": "r²SCAN+rVV10", "program": "dft", "energy_above_hull_meV_per_atom": 127, "magnetic_order": "none"}, "notes_on_the_results": {"notes": ["Electrons, whose edge lies at Γ: 1.06 mₑ in the ab plane and 340 along c, with a harmonic mean of 1.58. Their density-of-states mass, with all bands and valleys, is 2.41 mₑ. At the edge's own wavevector, the next band lies 0.96 eV higher. Among the states within 0.1 eV of the edge, that vertical distance falls to about 0.87 eV.", "Holes, whose edge lies at the zone-boundary point k = (0, 0.5, 1): 2.01 mₑ in the ab plane and 1200 along c, with a harmonic mean of 3.01. Their density-of-states mass, with all bands and valleys, is 10.4 mₑ. At the edge's own wavevector, the next band lies 0.45 eV lower. Among the states within 0.1 eV of the edge, that vertical distance falls to about 0.08 eV."]}, "run_times": {"this_property": ["r²SCAN+rVV10 single point with band energies, 5 runs (17 atoms, 49 k-points): from 7 s (bands at 56 k-points) to 15 s (bands at 296 k-points) on 16 vCPUs (AMD EPYC), summing to 55 s.", "r²SCAN+rVV10 single point with band energies (17 atoms, 49 k-points, bands at 1 k-point): 7 s on 4 vCPUs (AMD EPYC).", "BoltzTraP2, band interpolation and Boltzmann transport (17 atoms, 4 bands, 414 irreducible k-points): 4 s on 4 vCPUs (AMD EPYC).", "Together these used 15 vCPU-minutes."]}}